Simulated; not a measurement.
{"formula": "Fe11Ti5O24", "space_group": "P1", "property": "refractive index and optical absorption", "method": {"name": "r²SCAN+U by independent particles, moved to HSE06's gap, without excitons, local fields, phonons or spin–orbit coupling", "program": "dft", "known_error": "We have no test on magnets, and in our tests on 54 other crystals with direct gaps over 1.2 eV, it missed the refractive index measured below the gap by 3% on average."}, "notes": ["In a magnet one shift for all transitions is crude, and those within an ion's own shell, which colour many such crystals, are missing.", "The onsets share the error of HSE06's gap. In our tests on 44 magnetic insulators of 3d metals, HSE06 missed the measured gap, mostly an edge of absorption, by 0.7 eV on average, and was usually too wide.", "Coordinates of k are in the reciprocal axes of the conventional cell.", "The remaining notes are on the crystal's structure and ground state.", "In our tests on oxides, the gap in r²SCAN with a U missed measured ones by 0.5 eV on average, and was about as often too wide as too narrow.", "r²SCAN+U can choose the wrong magnetic order, or give one to a crystal that really has none."], "caution": "Some of these results are doubtful; see the notes after them.", "values": {"refractive_index_at_long_wavelengths": 2.44, "electronic_permittivity": 5.94, "refractive_index_at_589_nm": 2.22, "refractive_index_at_589_nm_by_polarisation": {"at 48° from b": 1.9, "at 55° from c": 2.27, "at 38° from c": 2.46}, "birefringence_at_long_wavelengths": 0.201, "birefringence_at_589_nm": 0.564, "abbe_number": null, "onset_of_direct_absorption_at_1_per_μm_eV": 1.57, "onset_above_band_gap_eV": 0.07, "onset_of_direct_absorption_at_10_per_μm_eV": 1.77, "direct_absorption_at_589_nm_per_μm": 3.6, "efficiency_of_an_ideal_solar_cell_0.5_μm_thick_by_direct_absorption_percent": 29.1}, "structure": {"cell": {"a": 7.529, "b": 7.476, "c": 8.812, "alpha": 66.69, "beta": 66.7, "gamma": 85.46}, "sites": [["Fe", "1a", 0, 0, 0], ["Fe", "1a", 0.0015, 0.4959, 1.0003], ["Fe", "1a", 0.0703, 0.0569, 0.2891], ["Fe", "1a", 0.2531, 0.7435, 0.5001], ["Fe", "1a", 0.3189, 0.8127, 0.7946], ["Fe", "1a", 0.5054, 0.4929, 0.0049], ["Fe", "1a", 0.4983, 0.992, 0.0058], ["Fe", "1a", 0.5731, 0.5657, 0.2952], ["Fe", "1a", 0.7476, 0.2453, 0.5015], ["Fe", "1a", 0.7559, 0.745, 0.5061], ["Fe", "1a", 0.8131, 0.3116, 0.7951], ["Ti", "1a", 0.0629, 0.5608, 0.2895], ["Ti", "1a", 0.2505, 0.2519, 0.4982], ["Ti", "1a", 0.3146, 0.3122, 0.7963], ["Ti", "1a", 0.5686, 0.0553, 0.2935], ["Ti", "1a", 0.8153, 0.8104, 0.7956], ["O", "1a", 0.0053, 0.8078, 0.8867], ["O", "1a", 0.074, 0.2585, 0.3989], ["O", "1a", 0.0882, 0.2417, 0.729], ["O", "1a", 0.0871, 0.2374, 0.0324], ["O", "1a", 0.2221, 0.5849, 0.0543], ["O", "1a", 0.2457, 0.5734, 0.7468], ["O", "1a", 0.2545, 0.5498, 0.382], ["O", "1a", 0.3202, 0.004, 0.8915], ["O", "1a", 0.3356, 0.9944, 0.5506], ["O", "1a", 0.3414, 0.9777, 0.2476], ["O", "1a", 0.4653, 0.3394, 0.5551], ["O", "1a", 0.4911, 0.314, 0.2548], ["O", "1a", 0.502, 0.3027, 0.8852], ["O", "1a", 0.5736, 0.7558, 0.394], ["O", "1a", 0.582, 0.7339, 0.747], ["O", "1a", 0.5885, 0.7323, 0.055], ["O", "1a", 0.7201, 0.0907, 0.0568], ["O", "1a", 0.7412, 0.0647, 0.7573], ["O", "1a", 0.7518, 0.0552, 0.3895], ["O", "1a", 0.8199, 0.5033, 0.8917], ["O", "1a", 0.8312, 0.4783, 0.5516], ["O", "1a", 0.8364, 0.4855, 0.2394], ["O", "1a", 0.9676, 0.8271, 0.5668], ["O", "1a", 0.9879, 0.8092, 0.2546]], "relaxed_in": "r²SCAN+U (U = 2.5 eV on Fe and 1.4 eV on Ti)", "starting_structure": "a calculated one from the Materials Project"}, "ground_state": {"method": "r²SCAN+U", "program": "dft", "energy_above_hull_meV_per_atom": 18, "magnetic_order": "ferrimagnetic"}, "notes_on_the_results": {"notes": ["Every transition is moved up by 0.50 eV, which makes the least direct gap 1.51 eV, as in HSE06. That is also its band gap. The calculated cell is nearly 4 copies of a smaller one, whose bands it folds together, so the least direct gap here may be an indirect gap of that smaller cell.", "The transition across r²SCAN+U's least direct gap, at a point near k = (0.39, −0.25, 0.22) in this cell's folded zone, is forbidden or nearly so: its Kane energy 2|p|²/m is under 0.01 eV. The first transition at that point whose mean Kane energy is 1 eV or more lies 2.73 eV higher.", "Some polarisation reaches 1 per μm at 1.53 eV, and at 1.64 eV all of them do, a spread of 0.11 eV. The first polarisation lies at 48° from c and the last at 36° from a, 85° apart.", "Up to 9 eV, the mean ε₂, smoothed by 0.1 eV, has peaks of 2.5 at 1.8 eV, 5.4 at 4.9 eV and 5.3 at 7.9 eV.", "Light of 589 nm lies above the direct gap, so the index there is the real part of a complex one, which we haven't tested and which can change fast with the wavelength. The mean index rises by 0.0078 from 656 to 486 nm, for an Abbe number of 158.1, which doesn't count, since the crystal absorbs at or near those wavelengths.", "Sunlight (AM1.5G) offers 28.7 mA/cm² above the band gap of 1.51 eV, of which a film 500 nm thick on a mirror, with no reflection at its front, absorbs 26.2. With only the radiative loss of a perfect absorber with that gap, a film's efficiency would be 29.1%."]}, "run_times": {"this_property": ["HSE06 single point with band energies, 2 runs (40 atoms, 3×3×3 k-mesh, bands at 10 k-points, spin-polarised): 9.4 to 11 min each on 32 vCPUs (Intel Xeon).", "PBEsol+U single point, 2 runs (40 atoms, 8 k-points, spin-polarised): 40 to 90 s each on 4 vCPUs (Intel Xeon).", "PBEsol+U search for the lowest filling of the orbitals (40 atoms, 8 k-points, spin-polarised, light settings): 97 s on 16 vCPUs (AMD EPYC).", "r²SCAN+U single point with independent-particle optics (40 atoms, 100 k-points, 380 bands, k·p interpolation between the k-points, spin-polarised): 18 min on 16 vCPUs (Intel Xeon).", "r²SCAN+U single point with independent-particle optics (40 atoms, 100 k-points, 1 k-point for the optics, 129 empty bands, spin-polarised): 9.0 min on 16 vCPUs (AMD EPYC).", "Together these used 19 vCPU-hours."]}}